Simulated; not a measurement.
{"formula": "RhGeS3", "space_group": "C2/m", "property": "electric field gradients and quadrupole couplings", "method": {"name": "r²SCAN+rVV10", "program": "dft", "known_error": "In our tests on 74 crystals, 83 quadrupole couplings of various elements lay typically 10% from the measured ones, and within 25% four times in five, though small ones can be far off."}, "notes": ["The gradients are for atoms at rest. Vzz is the tensor's principal value of largest size. A coupling is the size of eQVzz/h, for the isotope's tabulated quadrupole moment Q (Stone, IAEA, INDC(NDS)-0833, 2021). A site's number counts its element's sites in the structure's order."], "caution": "Some of these results are doubtful; see the notes after them.", "values": {"sites": {"Rh": {"Vzz_1e21_V_per_m2": 2.6, "asymmetry": 0.82}, "Ge": {"Vzz_1e21_V_per_m2": -3.04, "asymmetry": 0.07, "isotope": "73Ge", "quadrupole_coupling_size_MHz": 14.4, "highest_NQR_line_MHz": 2.4}, "S1": {"Vzz_1e21_V_per_m2": -18.7, "asymmetry": 0.54, "Vzz_axis": "at 90° to its shortest bond (to Ge)", "isotope": "33S", "quadrupole_coupling_size_MHz": 31.5, "highest_NQR_line_MHz": 16.5}, "S2": {"Vzz_1e21_V_per_m2": 8.49, "asymmetry": 0.01, "Vzz_axis": "towards a neighbouring Ge", "isotope": "33S", "quadrupole_coupling_size_MHz": 14.2, "highest_NQR_line_MHz": 7.12}, "S3": {"Vzz_1e21_V_per_m2": 11.1, "asymmetry": 0.62, "Vzz_axis": "at 13° to its shortest bond (to Ge)", "isotope": "33S", "quadrupole_coupling_size_MHz": 18.7, "highest_NQR_line_MHz": 9.92}}}, "structure": {"cell": {"a": 11.895, "b": 3.491, "c": 9.657, "beta": 92.79}, "sites": [["Rh", "4i", 0.1132, 0, 0.4483], ["Ge", "4i", 0.4101, 0, 0.2085], ["S", "4i", 0.1407, 0, 0.9246], ["S", "4i", 0.3221, 0, 0.408], ["S", "4i", 0.4121, 0, 0.7151]], "relaxed_in": "r²SCAN+rVV10", "starting_structure": "a calculated one from the Alexandria database"}, "ground_state": {"method": "r²SCAN+rVV10", "program": "dft", "energy_above_hull_meV_per_atom": 100, "magnetic_order": "none"}, "notes_on_the_results": {"notes": ["By Löwdin's projections, S1's p orbital along the axis of Vzz holds 1.81 electrons, and the two across it 1.33 each on average; S2's p orbital along the axis of Vzz holds 1.32 electrons, and the two across it 1.55 each on average; S3's p orbital along the axis of Vzz holds 1.28 electrons, and the two across it 1.58 each on average. These counts move charge from anions to cations, so they compare only between sites with like neighbours, and to about 0.03 electron. In our tests such counts followed large changes of a gradient, but not always those of about 10%.", "Where the asymmetry is near 1, Vzz's sign and axis say little.", "The remaining notes are on the crystal's structure and ground state.", "In r²SCAN+rVV10, a gap as narrow as this crystal's is often half the real one, or less."]}, "run_times": {"this_property": ["r²SCAN+rVV10 single point with electric field gradients (10 atoms, 192 k-points): 39 s on 4 vCPUs (Intel Xeon).", "r²SCAN+rVV10 single point (10 atoms, 192 k-points): 47 s on 4 vCPUs (Intel Xeon).", "Together these used 5.7 vCPU-minutes."]}}